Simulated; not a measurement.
{"formula": "U2NpZrN4", "space_group": "P2/m", "property": "magnetic ground state among collinear orders", "method": {"name": "r²SCAN", "program": "dft", "known_error": "On compounds of Ce, Yb and the actinides in our tests, it told rightly whether a magnet has a net moment or is an antiferromagnet in 29 of 41, and gave moments to 30 of 43 that have no magnetic order."}, "notes": ["The moments are spins alone, and a site's is that within a sphere whose radius is about 0.4 of its atom's shortest bond.", "A label such as U1 counts that element's sites, in the structure's order.", "The values with spin–orbit coupling rest on a further run, with no atom moved and the spins started along c. All the others leave it out. A small change in an actinide's spin doesn't show that the coupling matters little.", "A partly filled 5f shell has several states in r²SCAN, and a calculation can end in one that is up to 0.1 eV per atom above the lowest, with another gap and another ranking of the magnetic orders. In our tests, r²SCAN's volumes for metals with moments on uranium, plutonium or americium ran from 6% too small to 15% too large. In our tests against measurement, r²SCAN bound U₂N₃ too strongly, by 0.12 to 0.15 eV per atom, though it had UN's formation energy right.", "The moments on uranium and neptunium are the spins alone, without the orbital moment, which opposes the spin and is usually as large or larger. The real moments on uranium and neptunium, and their order, may be quite different, and in many such metals they vanish.", "DFT can miss strong correlation in the 5f bands of uranium and neptunium, so the real states at the Fermi level may be quite different.", "r²SCAN can give a metal moments that are too large, or that the real one lacks, and can choose the wrong order."], "caution": "Some of these results are doubtful; see the notes after them.", "values": {"magnetic_order": "antiferromagnetic", "kind_of_order_is_decided_in_this_method": true, "net_moment_μB_per_formula_unit": 0.0, "site_moments_μB": {"U1": [1.7, -1.7], "U2": [1.25, -1.25], "Np": [2.89, -2.89], "N1": [0.11, -0.11, 0.01, -0.01], "N2": [0.09, -0.09, 0.04, -0.04]}, "with_spin_orbit": {"sizes_of_spin_moments_μB": {"U": {"from": 1.05, "to": 1.49}, "Np": 2.62}}, "without_it_on_the_same_k_points": {"sizes_of_spin_moments_μB": {"U": {"from": 1.25, "to": 1.7}, "Np": 2.9}}, "list_of_orders": [{"order": "the ground state's order (spins opposed in none of the U1–U2 pairs at 3.41 Å, half of the Np–U1 pairs at 3.43 Å and half of the Np–U2 pairs at 4.83 Å)", "energy_meV_per_magnetic_atom": -24}, {"order": "Np opposed to U (spins opposed in none of the U1–U2 pairs at 3.41 Å, all of the Np–U1 pairs at 3.43 Å and all of the Np–U2 pairs at 4.83 Å)", "energy_meV_per_magnetic_atom": -20}, {"order": "parallel spins", "energy_meV_per_magnetic_atom": 0}]}, "structure": {"cell": {"a": 5.945, "b": 3.391, "c": 5.914, "beta": 109.07}, "sites": [["U", "1a", 0, 0, 0], ["U", "1f", 0, 0.5, 0.5], ["Np", "1e", 0.5, 0.5, 0], ["Zr", "1g", 0.5, 0, 0.5], ["N", "2m", 0.2538, 0, 0.7317], ["N", "2n", 0.2618, 0.5, 0.2688]], "relaxed_in": "r²SCAN", "starting_structure": "a calculated one from the Alexandria database"}, "ground_state": {"method": "r²SCAN", "program": "dft", "energy_above_hull_meV_per_atom": 8}, "notes_on_the_results": {"notes": ["By their coarse meshes of k-points, the list's energies can be several meV off.", "Spins are parallel out to 3.39 Å, and opposed in half of the Np–U1 pairs at 3.42 Å and in half of the Np–U2 pairs at 3.44 Å. The spins form (100) layers 2.8 Å apart, two up and two down. The pairs that N bridges at over 140° are Np–N–U at 4.83 Å (175°), half opposed.", "This is the lowest state found from 17 collinear starts. The list's distances and energies, per U or Np atom, are from rougher runs with fewer k-points, on the structure relaxed from parallel spins. With the two compared states relaxed and with the full k-points, this state lies 19.6 meV per U or Np atom below parallel spins. The list leaves out further states, from +4.7 up.", "In its magnetic order, a distortion shifts atoms by up to 0.02 Å, which is averaged out in the structure that is given. Before that averaging, U1 has 6 N (2 at 2.49, 3 at 2.50 and 1 at 2.54 Å).", "Spin–orbit coupling takes the ground state's density of states at the Fermi level from 0.57 to 0.69 per eV per atom."]}}